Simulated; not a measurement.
{"formula": "K2AlF5·H2O", "space_group": "Cmcm", "property": "band gap", "method": {"name": "HSE06, without phonons or spin–orbit coupling, but for the values that name the coupling", "program": "dft"}, "values": {"band_gap_eV": 8.35, "gap_type": "direct", "valence_top_at": "Γ", "conduction_bottom_at": "Γ", "least_direct_gap_eV": 8.35, "band_gap_with_spin_orbit_eV": 8.35}, "structure": {"cell": {"a": 9.045, "b": 7.992, "c": 7.489}, "sites": [["K", "8g", 0.2161, 0.2809, 0.25], ["Al", "4a", 0, 0, 0], ["O", "4c", 0, 0.5315, 0.25], ["H", "8f", 0, 0.3938, 0.6474], ["F", "4c", 0, 0.0016, 0.25], ["F", "8e", 0.1967, 0, 0], ["F", "8f", 0, 0.2238, 0.5]], "relaxed_in": "r²SCAN", "starting_structure": "a measured one from the Crystallography Open Database"}, "ground_state": {"method": "r²SCAN", "program": "dft", "energy_above_hull_meV_per_atom": 0, "band_gap_eV": 7.12, "magnetic_order": "none"}, "notes_on_the_results": {"notes": ["Spin–orbit coupling doesn't change the gap in r²SCAN on this structure, and so is taken not to change HSE06's."], "on_the_method": {"known_error": "In our tests on 19 crystals other than halides to which it gave over 6 eV, HSE06 missed the measured gap, mostly an edge of absorption, by 0.65 eV on average, and was usually too narrow."}}, "run_times": {"this_property": ["HSE06 single point with band energies (22 atoms, 3×3×3 k-mesh, bands at 5 k-points): 15 s on 16 vCPUs (AMD EPYC).", "r²SCAN+SOC single point with band energies (22 atoms, 36 k-points, with a search for the band edges over many further k-points): 13 s on 16 vCPUs (AMD EPYC).", "Together these used 7.5 vCPU-minutes.", "Of these, the runs added for a study of the band edges with spin–orbit coupling (methods run: r²SCAN+SOC) used 3.5 vCPU-minutes.", "A calculation may also rest on runs that weren't added for it."]}}